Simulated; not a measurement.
{"title": "La dissolved in Al₃Sc", "series": ["Guests in Al₃Sc, on the Al site", "Guests in Al₃Sc, on the Sc site", "La in intermetallic compounds, on a host atom's site"], "method": "Plane-wave PAW DFT in our DFT code, in a neutral periodic cell of the ideal crystal, of fixed size, at 0 K, with no zero-point energy or spin–orbit coupling. The learned potential PET-OMat-S 1.0 proposed starting structures, and gives none of the values. r²SCAN relaxed them with quicker settings: a 2×2×2 k-mesh, a smearing of 0.2 eV, coarser grids, larger cores for a host's late metals, and plane waves that fade out around 390 eV. r²SCAN's energies are single points at those structures, on a 6×6×6 mesh (interpolated from a coarser one) with that cutoff at 390 eV and a search for lower electronic and magnetic states, and are extrapolated from a smearing of 0.1 eV to none. PBEsol, RPBE and optB86b-vdW gave single points on the coarse mesh, with spin only where r²SCAN has moments and with those structures stretched to each one's own lattice, and take r²SCAN's correction for the mesh.", "definitions": "A solution energy is that of putting one guest atom in the crystal, and is positive where that costs energy. The guest comes from double hexagonal close-packed La. A removed host atom goes to a reservoir at either of two limits. Each is where the host meets that pure element (face-centred cubic Al; hexagonal close-packed Sc) or, if that comes first, where the other element's vacancies cost nothing. Each method has its own limits, which are named as in r²SCAN. These are outer bounds, which ignore antisites, the host's other compounds and any that the guest would form. A relaxation volume is by how much the defect would swell a free crystal, from the cell's pressure. The strain energy is roughly what that swelling would take off the solution energy, and hasn't been taken off. A route's highest saddle includes the making of any vacancy, and so is its activation energy in equilibrium, along its easiest direction. Routes and sites that aren't listed aren't compared, and may be lower.", "known_errors": "These solution energies haven't been checked against measurements. In compounds, activation energies were on average 51% off the measured ones, and 9 of 10 were too high. That misses our mark for the values. In tests, a final mesh 1.6 times as dense moved 9 solution energies by 0.03 eV on average (0.9% of their size, and 0.06 eV at most). Cells of twice the size moved 15 solution energies by 0.05 eV on average (1.4% of their size, and 0.19 eV at most). VASP in our DFT code's place moved 9 solution energies by 0.01 eV on average (0.3% of their size, and 0.03 eV at most).", "host": {"name": "Al₃Sc", "structure": "Cu₃Au type", "space_group": "Pm-3m (221)", "r²SCAN lattice constants, Å": [4.087, 4.087, 4.087], "r²SCAN bulk modulus, GPa": 94, "supercell": "108 sites, at least 12.26 Å from their images", "formation energy, eV per atom": {"r²SCAN": -0.49, "PBEsol": -0.47, "RPBE": -0.44, "optB86b-vdW": -0.48}, "r²SCAN mean Bader charges, e": {"Al": -0.42, "Sc": 1.25}, "r²SCAN chemical potentials, in eV from the pure elements'": {"Al-rich": {"Al": 0.0, "Sc": -1.97}, "Sc-rich": {"Al": -0.66, "Sc": 0.0}}}, "sites": {"on the Al site": {"solution energy, eV": {"against pure Al": {"r²SCAN": 3.07, "PBEsol": 2.86, "RPBE": 2.73, "optB86b-vdW": 2.83}, "Al-rich": {"r²SCAN": 3.07, "PBEsol": 2.86, "RPBE": 2.73, "optB86b-vdW": 2.83}, "Sc-rich": {"r²SCAN": 2.41, "PBEsol": 2.23, "RPBE": 2.15, "optB86b-vdW": 2.19}}, "agreement": "r²SCAN, PBEsol, RPBE and optB86b-vdW put its value against pure Al from 2.73 to 3.07 eV, a spread of 11% of r²SCAN's value.", "in r²SCAN": {"guest's nearest atoms' distances, Å": {"Al": [2.94, 2.94, 2.94, 2.94, 3.13, 3.13, 3.13, 3.13, 3.67], "Sc": [3.03, 3.03, 3.03, 3.03]}, "guest's Bader charge, e": 0.34, "guest's Bader volume, Å³": 23.3, "guest's moment, μB": 0.0, "relaxation volume, Å³": 25.9, "those distances in the perfect crystal, Å": {"Al": [2.89, 2.89, 2.89, 2.89, 2.89, 2.89, 2.89, 2.89], "Sc": [2.89, 2.89, 2.89, 2.89]}, "guest's distance from the site, Å": 0.28, "largest move of a host atom, Å": 0.27, "strain energy of the fixed cell, eV": 0.11, "atoms around the guest (x y z from it, Å)": "Al 0.00 2.30 1.83; Al 2.30 0.00 1.83; Al -2.30 0.00 1.83; Al 0.00 -2.30 1.83; Sc 2.14 2.14 -0.26; Sc -2.14 2.14 -0.26; Sc 2.14 -2.14 -0.26; Sc -2.14 -2.14 -0.26; Al 2.08 0.00 -2.34; Al 0.00 -2.08 -2.34; Al -2.08 0.00 -2.34; Al 0.00 2.08 -2.34"}}, "on the Sc site": {"solution energy, eV": {"against pure Sc": {"r²SCAN": 1.37, "PBEsol": 1.17, "RPBE": 1.07, "optB86b-vdW": 1.19}, "Al-rich": {"r²SCAN": -0.6, "PBEsol": -0.72, "RPBE": -0.68, "optB86b-vdW": -0.73}, "Sc-rich": {"r²SCAN": 1.37, "PBEsol": 1.17, "RPBE": 1.07, "optB86b-vdW": 1.19}}, "agreement": "r²SCAN, PBEsol, RPBE and optB86b-vdW put its value against pure Sc from 1.07 to 1.37 eV, a spread of 22% of r²SCAN's value.", "in r²SCAN": {"guest's nearest atoms' distances, Å": {"Al": [2.98, 2.98, 2.98, 2.98, 2.98, 2.98, 2.98, 2.98, 2.98, 2.98, 2.98, 2.98]}, "guest's Bader charge, e": 0.57, "guest's Bader volume, Å³": 21.4, "guest's moment, μB": 0.0, "relaxation volume, Å³": 17.7, "those distances in the perfect crystal, Å": {"Al": [2.89, 2.89, 2.89, 2.89, 2.89, 2.89, 2.89, 2.89, 2.89, 2.89, 2.89, 2.89]}, "guest's distance from the site, Å": 0.0, "largest move of a host atom, Å": 0.09, "strain energy of the fixed cell, eV": 0.05, "atoms around the guest (x y z from it, Å)": "Al -2.11 -2.11 0.00; Al 2.11 -2.11 0.00; Al 0.00 -2.11 2.11; Al -2.11 0.00 2.11; Al -2.11 0.00 -2.11; Al 0.00 -2.11 -2.11; Al -2.11 2.11 0.00; Al 2.11 0.00 2.11; Al 2.11 0.00 -2.11; Al 0.00 2.11 2.11; Al 0.00 2.11 -2.11; Al 2.11 2.11 0.00"}}}, "compared": {"Al-rich": {"lowest of these sites": {"r²SCAN": "Sc site", "PBEsol": "Sc site", "RPBE": "Sc site", "optB86b-vdW": "Sc site"}, "each route's highest saddle over the guest on its lowest site, eV": {"by Al vacancies": {"r²SCAN": 5.94, "PBEsol": 5.96, "RPBE": 5.44, "optB86b-vdW": 5.74}}}, "Sc-rich": {"lowest of these sites": {"r²SCAN": "Sc site", "PBEsol": "Sc site", "RPBE": "Sc site", "optB86b-vdW": "Sc site"}, "each route's highest saddle over the guest on its lowest site, eV": {"by Al vacancies": {"r²SCAN": 2.66, "PBEsol": 2.8, "RPBE": 2.52, "optB86b-vdW": 2.54}}}}, "run_times": ["r²SCAN relaxation of the perfect supercell, in our DFT code (108 atoms): 33 s on 16 vCPUs (AMD EPYC).", "r²SCAN single points at the full cutoff, on the fine mesh with a search for lower electronic states, and on the coarse mesh, in our DFT code, 3 runs (108 atoms): 369 to 574 s each on 16 vCPUs (AMD EPYC, Intel Xeon).", "single points in PBEsol, RPBE, optB86b-vdW, in our DFT code, 3 runs (108 atoms): 71 to 133 s each on 8 vCPUs (AMD EPYC, Intel Xeon).", "relaxations of a reference crystal or molecule in each functional, in our DFT code, 8 runs (1 to 4 atoms): 5 to 22 s each on 8 vCPUs (AMD EPYC, Intel Xeon).", "a search for single sites' forms with the learned potential PET-OMat-S 1.0, which only proposes structures, 2 runs (108 atoms): 48 to 53 s each on 4 vCPUs (AMD EPYC).", "r²SCAN relaxations of one site, in our DFT code, 2 runs (108 atoms): 111 to 227 s each on 8 vCPUs (Intel Xeon)."]}